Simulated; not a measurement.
{"formula": "K2CrO3", "space_group": "C2/c", "property": "band gap", "method": {"name": "HSE06, without phonons or spin–orbit coupling", "program": "dft", "known_error": "In our tests on 44 magnetic insulators of 3d metals, HSE06 missed the measured gap, mostly an edge of absorption, by 0.7 eV on average, and was usually too wide."}, "notes": ["The least direct gap is taken within one spin.", "HSE06's band edges were sought on its k-mesh, at points where the ground state's bands lie at or near their edges, and where its own levels pointed to a narrower gap. So a place that symmetry doesn't fix is usually taken from those bands, and is only rough.", "Excitations within a partly filled d shell can absorb light far below this gap.", "Coordinates of k are in the reciprocal axes of the conventional cell.", "The remaining notes are on the crystal's structure and ground state.", "r²SCAN+U can choose the wrong magnetic order, or give one to a crystal that really has none."], "caution": "The crystal's structure or ground state is in some doubt; see the notes after the results.", "structure": {"cell": {"a": 9.869, "b": 6.963, "c": 5.39, "beta": 96.69}, "sites": [["K", "8f", 0.1611, 0.1422, 0.2181], ["Cr", "4e", 0, 0.5766, 0.25], ["O", "4e", 0, 0.8265, 0.25], ["O", "8f", 0.1212, 0.4607, 0.4775]], "relaxed_in": "r²SCAN+U (U = 1 eV on Cr)", "starting_structure": "a calculated one from the Alexandria database"}, "values": {"band_gap_eV": 3.5, "gap_type": "indirect", "valence_top_at": "near k = (0, 0.67, 0)", "conduction_bottom_at": "near k = (0.33, 0, 0)", "least_direct_gap_eV": 3.53, "least_direct_gap_at": "near k = (0.64, 0, −0.03)", "sizes_of_the_largest_moments_within_atomic_spheres_μB": {"Cr": 1.59}}, "ground_state": {"method": "r²SCAN+U", "program": "dft", "energy_above_hull_meV_per_atom": 14, "band_gap_eV": 1.84, "magnetic_order": "ferromagnetic", "kind_of_order_is_decided_in_this_method": false}, "notes_on_the_results": {"notes": ["Both edges belong to the majority spin.", "The remaining notes are on the crystal's structure and ground state.", "The magnetic order is undecided, since the lowest states are too close to rank with confidence."]}, "run_times": {"this_property": ["HSE06 single point with band energies (12 atoms, 36 k-points, bands at 7 k-points, spin-polarised): 46 s on 16 vCPUs (Intel Xeon Platinum 8488C)."]}}